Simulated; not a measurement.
{"formula": "CaLaMgZn", "space_group": "F-43m", "property": "plasma frequency and Fermi velocity", "method": {"name": "r²SCAN", "program": "The DFT code and BoltzTraP2 26.3.1", "known_error": "In our tests on 28 metals, its plasma frequencies missed the measured ones by 13% in the median and were mostly too high, most of all in the magnets Fe and FeSn, at 1.7 and 2.6 times the measured."}, "notes": ["BoltzTraP2 interpolated the bands from 165 irreducible k-points. The sums over the Fermi surface are at 300 K, without spin–orbit coupling. The plasma frequency is Drude's, unscreened. All electrons are taken to have one mean free path λ, which isn't calculated. Correlations that make electrons heavier are left out."], "structure": {"cell": {"a": 7.669}, "sites": [["Ca", "4a", 0, 0, 0], ["La", "4b", 0.5, 0.5, 0.5], ["Mg", "4c", 0.25, 0.25, 0.25], ["Zn", "4d", 0.75, 0.75, 0.75]], "relaxed_in": "r²SCAN", "starting_structure": "a calculated one from the Alexandria database"}, "values": {"plasma_frequency_eV": 3.97, "rms_fermi_velocity_1e5_m_per_s": 4.37, "resistivity_times_mean_free_path_1e-16_ohm_m2": 14.3}, "ground_state": {"method": "r²SCAN", "program": "dft", "energy_above_hull_meV_per_atom": 45, "magnetic_order": "none"}, "notes_on_the_results": {"notes": ["On their own k-mesh, these sums have 0.89 states per eV and atom at the Fermi level."]}, "run_times": {"this_property": ["r²SCAN single point with band energies, 5 runs (4 atoms, 432 k-points): from 10 s (bands at 35 k-points) to 38 s (bands at 320 k-points) on 4 vCPUs (Intel Xeon), summing to 1.8 min.", "BoltzTraP2, band interpolation and Boltzmann transport, 3 runs (4 atoms, 4 bands): from 5 s (72 irreducible k-points) to 6 s (35 irreducible k-points) on 4 vCPUs (AMD EPYC), summing to 16 s.", "Together these used 8.3 vCPU-minutes."]}}